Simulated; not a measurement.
{"formula": "Rh7Bi", "space_group": "Fm-3m", "property": "Bader charges", "method": {"name": "r²SCAN, with Bader's analysis of the density", "program": "our DFT code", "known_error": "In our tests on over 100 crystals, our DFT code's and VASP's mean charges of an element differed by 0.01 e in the median, and by about 0.3 e at most, in perchlorates, where our DFT code's match a calculation with all the electrons."}, "notes": ["Sites are numbered by element in the order of the structure's list, and are given only where an element's atoms differ by 0.05 e or more.", "A Bader charge is not an oxidation state: in a salt it's usually smaller, and in an alloy it also counts how the atoms share the space.", "Our own script averages the atoms' charges, and gives any maximum of the density on a bond between two like atoms of a non-metal or metalloid to those atoms.", "Electrons between the atoms, as in an electride, count as an atom's unless the density has a maximum there.", "The values leave out spin–orbit coupling."], "structure": {"cell": {"a": 7.799}, "sites": [["Rh", "4a", 0, 0, 0], ["Rh", "24d", 0, 0.25, 0.25], ["Bi", "4b", 0.5, 0.5, 0.5]], "relaxed_in": "r²SCAN", "starting_structure": "a calculated one from the Alexandria database"}, "values": {"mean_charges_e": {"Rh": -0.11, "Bi": 0.8}, "charges_of_unlike_sites_e": {"Rh1": -0.03, "Rh2": -0.13}, "mean_basin_volumes_Å3": {"Rh": 14.7, "Bi": 15.6}}, "ground_state": {"method": "r²SCAN", "program": "our DFT code", "energy_above_hull_meV_per_atom": 91, "magnetic_order": "none"}, "run_times": {"this_property": ["Our DFT code, r²SCAN single point with Bader charges (8 atoms, 9×9×9 k-mesh): 15 s on 4 vCPUs (Intel Xeon)."]}}